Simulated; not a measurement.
{"formula": "Ba2Ca3Si4", "space_group": "C2/m", "property": "electric field gradients and quadrupole couplings", "method": {"name": "r²SCAN", "program": "dft", "known_error": "In our tests on 74 crystals, none a known magnet or with a U, 83 quadrupole couplings lay typically 10% from the measured ones, but small ones can be far off, and in four salts with nearly degenerate d orbitals Fe's Mössbauer splittings were mostly 1.6 to 3 times too large."}, "notes": ["The gradients are for atoms at rest. Vzz is the tensor's principal value of largest size. A coupling is the size of eQVzz/h, for the isotope's tabulated quadrupole moment Q (Stone, IAEA, INDC(NDS)-0833, 2021). A site's number counts its element's sites in the structure's order.", "The gradients are those of the magnetic state, whose order, uneven filling of the orbitals or slight distortion can give a site a gradient or an asymmetry that the structure's symmetry forbids. Where it makes a site's atoms differ, the largest is given. An NQR line leaves out the hyperfine field of that order, which would split it."], "caution": "The crystal's structure or ground state is in some doubt; see the notes after the results.", "values": {"sites": {"Ba1": {"Vzz_1e21_V_per_m2": 6.57, "asymmetry": 0.26, "Vzz_axis": "at 70° to its shortest bond (to Si)", "isotope": "137Ba", "quadrupole_coupling_size_MHz": 37.5, "highest_NQR_line_MHz": 18.9}, "Ba2": {"Vzz_1e21_V_per_m2": 10.1, "asymmetry": 0.02, "Vzz_axis": "towards a neighbouring Ca", "isotope": "137Ba", "quadrupole_coupling_size_MHz": 57.8, "highest_NQR_line_MHz": 28.9}, "Ca1": {"Vzz_1e21_V_per_m2": 2.46, "asymmetry": 0.52, "isotope": "43Ca", "quadrupole_coupling_size_MHz": 2.42, "highest_NQR_line_MHz": 0.505}, "Ca2": {"Vzz_1e21_V_per_m2": -1.33, "asymmetry": 0.23, "isotope": "43Ca", "quadrupole_coupling_size_MHz": 1.31, "highest_NQR_line_MHz": 0.279}, "Ca3": {"Vzz_1e21_V_per_m2": -2.09, "asymmetry": 0.05, "isotope": "43Ca", "quadrupole_coupling_size_MHz": 2.06, "highest_NQR_line_MHz": 0.441}, "Si1": {"Vzz_1e21_V_per_m2": 2.54, "asymmetry": 0.19}, "Si2": {"Vzz_1e21_V_per_m2": 3.43, "asymmetry": 0.09}, "Si3": {"Vzz_1e21_V_per_m2": -2.64, "asymmetry": 0.49}, "Si4": {"Vzz_1e21_V_per_m2": 2.64, "asymmetry": 0.22}}}, "structure": {"cell": {"a": 13.281, "b": 4.892, "c": 16.521, "beta": 96.33}, "sites": [["Ba", "4i", 0.0484, 0, 0.3664], ["Ba", "4i", 0.1257, 0, 0.0954], ["Ca", "4i", 0.1319, 0, 0.8581], ["Ca", "4i", 0.2276, 0, 0.5696], ["Ca", "4i", 0.3219, 0, 0.2915], ["Si", "4i", 0.3106, 0, 0.7563], ["Si", "4i", 0.4107, 0, 0.4675], ["Si", "4i", 0.4425, 0, 0.0531], ["Si", "4i", 0.4909, 0, 0.8029]], "relaxed_in": "r²SCAN", "starting_structure": "a guess, made by putting other elements into another crystal's structure, and relaxing or resizing it with learned potentials"}, "ground_state": {"method": "r²SCAN", "program": "dft", "energy_above_hull_meV_per_atom": 105, "magnetic_order": "ferromagnetic", "kind_of_order_is_decided_in_this_method": false}, "notes_on_the_results": {"notes": ["At Ca1, Ca2, Ca3, Si1, Si2, Si3 and Si4, a coarser mesh of k-points may change the gradient by up to a quarter, or by 0.04 × 10²¹ V/m² where it is small.", "The remaining notes are on the crystal's structure and ground state.", "The magnetic order is undecided, since a rougher run with opposed spins, which are slight within the atomic spheres, ended near or below parallel spins and wasn't followed up. DFT often gives a metal weak moments that the real one lacks, so this one's may not be real."]}, "run_times": {"this_property": ["r²SCAN single point with electric field gradients, 2 runs (18 atoms, spin-polarised): 88 s (200 k-points) and 1.9 min (405 k-points) on 16 vCPUs (Intel Xeon)."]}}